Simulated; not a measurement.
{"formula": "V3Ru5", "space_group": "Cmmm", "property": "orbital make-up of the electronic states", "method": {"name": "r²SCAN, with Löwdin's projections of the states", "program": "our DFT code", "known_error": "In our tests on 61 crystals, our DFT code and VASP agreed within 0.05 eV on a centre and 1 point on a share nine times in ten, but another choice of orbitals often changes a share by 10 to 60% of itself, and typically moves a centre by 0.1 eV, or by 0.3 for an early metal's d and 0.7 for a metal's p."}, "notes": ["Our DFT code projects the states on free atoms' orbitals, made orthogonal by Löwdin's method, and our own script averages over energy, so counts and shares are approximate.", "A shell's centre is the mean energy of the middle 80% of its filled states, over all its element's atoms, and its marks are the means around their 10% and 90% points. Its count includes its share of the bonds, so a formally empty shell has one too.", "Energies are from the Fermi level, and states are counted down to −12 eV, or −17 for V 3d. A shell may have gaps between its marks, so its centre is a mean and needn't be a level. Weight in a distant band can pull a mark far out, and the centre too.", "Densities of states are of both spins, and are converged to about 5%, except beside narrow peaks and in dips. Those at the Fermi level are averaged over about 0.1 eV, so beside a steep edge they take in its tail.", "The rest of the states lies in shells that aren't named, such as most elements' outer s, or in no orbital, as between the atoms. Most metals' empty p shells aren't projected on, so their neighbours' counts and shares take in part of that weight."], "values": {"filled_shells": {"V 3d": {"electrons_per_atom": 3.8, "centre_eV": -2.43, "lower_mark_eV": -4.7, "upper_mark_eV": -0.5}, "Ru 4d": {"electrons_per_atom": 7.3, "centre_eV": -2.97, "lower_mark_eV": -5.0, "upper_mark_eV": -0.8}}, "states_at_the_fermi_level_per_eV_per_atom": 0.64, "mean_states_per_eV_per_atom_in_ranges_from_the_fermi_level": {"−1.5 to 0 eV": 1.05, "−0.3 to 0 eV": 0.82, "0 to 0.3 eV": 0.56, "0 to 1.5 eV": 1.18}, "shares_at_the_fermi_level_percent": {"Ru 4d": 57, "V 3d": 30, "the rest": 13}, "states_at_the_fermi_level_per_eV_per_atom_of_its_element": {"V 3d": 0.52, "Ru 4d": 0.58}}, "structure": {"cell": {"a": 6.759, "b": 8.02, "c": 3.974}, "sites": [["V", "2a", 0, 0, 0], ["V", "4j", 0, 0.2861, 0.5], ["Ru", "2b", 0.5, 0, 0], ["Ru", "4e", 0.25, 0.25, 0], ["Ru", "4h", 0.216, 0, 0.5]], "relaxed_in": "r²SCAN", "starting_structure": "a calculated one from the Open Quantum Materials Database"}, "ground_state": {"method": "r²SCAN", "program": "our DFT code", "energy_above_hull_meV_per_atom": 71, "magnetic_order": "none"}, "notes_on_the_results": {"notes": ["Within 1.5 eV of the Fermi level the density of states, per eV and atom and averaged over about 0.1 eV, is highest (1.75) at +1.40 eV. Within 1.5 eV of the Fermi level it is lowest (0.55) at +0.15 eV.", "The remaining notes are on the crystal's structure and ground state.", "The crystal lies 71 meV per atom above another structure of this formula, one built by analogy with a form of Ru₅Si₃, in space group Pbam."]}, "run_times": {"this_property": ["Our DFT code, r²SCAN single point with density of states (8 atoms, 441 k-points, 2,873-point k-mesh for the density of states): 22 s on 16 vCPUs (AMD EPYC)."]}}